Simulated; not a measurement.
{"formula": "MoP2", "space_group": "Cmc2_1", "property": "plasma frequency and Fermi velocity", "method": {"name": "r²SCAN", "program": "The DFT code and BoltzTraP2 26.3.1", "known_error": "In our tests on 28 metals, its plasma frequencies missed the measured ones by 13% in the median and were mostly too high, most of all in the magnets Fe and FeSn, at 1.7 and 2.6 times the measured."}, "notes": ["BoltzTraP2 interpolated the bands from 396 irreducible k-points. The sums over the Fermi surface are at 300 K, without spin–orbit coupling. The plasma frequency is Drude's, unscreened. All electrons are taken to have one mean free path λ, which isn't calculated. Correlations that make electrons heavier are left out."], "caution": "The crystal's structure or ground state is in some doubt; see the notes after the results.", "structure": {"cell": {"a": 3.16, "b": 11.199, "c": 5.004}, "sites": [["Mo", "4a", 0, 0.0934, 0], ["P", "4a", 0, 0.2996, 0.1967], ["P", "4a", 0, 0.4312, 0.881]], "relaxed_in": "r²SCAN", "starting_structure": "a calculated one from the Materials Project"}, "values": {"plasma_frequency_eV": 2.11, "rms_fermi_velocity_1e5_m_per_s": 3.84, "resistivity_times_mean_free_path_1e-16_ohm_m2": 48.3, "lowest_plasma_frequency_eV": 1.83, "highest_plasma_frequency_eV": 2.39, "resistivity_times_mean_free_path_along_best_axis_1e-16_ohm_m2": 34.9, "resistivity_times_mean_free_path_along_worst_axis_1e-16_ohm_m2": 92.5}, "ground_state": {"method": "r²SCAN", "program": "dft", "energy_above_hull_meV_per_atom": 0, "magnetic_order": "none"}, "notes_on_the_results": {"notes": ["The plasma frequency is 2.39 eV along c, 2.07 along a and 1.83 along b, with a root mean square of 2.11.", "The resistivity times λ is 34.9 × 10⁻¹⁶ Ω m² along c, 44.1 along a and 92.5 along b, with a harmonic mean of 48.3.", "The remaining notes are on the crystal's structure and ground state.", "Learned potentials relaxed some other structures of this formula and put them higher, and DFT didn't calculate them, so one may still be lower."]}, "run_times": {"this_property": ["r²SCAN single point with band energies, 2 runs (6 atoms, 560 k-points): 20 s (bands at 168 k-points) and 28 s (bands at 320 k-points) on 4 vCPUs (Intel Xeon).", "r²SCAN single point with band energies (6 atoms, 560 k-points, bands at 396 k-points): 5 s on 16 vCPUs (AMD EPYC).", "BoltzTraP2, band interpolation and Boltzmann transport, 2 runs (6 atoms, 3 bands): 5 s (396 irreducible k-points) and 7 s (168 irreducible k-points) on 4 vCPUs (Intel Xeon).", "Together these used 5.3 vCPU-minutes."]}}